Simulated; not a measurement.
{"formula": "Sc4Sb2N", "space_group": "I4/mmm", "property": "Bader charges", "method": {"name": "r²SCAN, with Bader's analysis of the density", "program": "our DFT code", "known_error": "In our tests on over 100 crystals, our DFT code's and VASP's mean charges of an element differed by 0.01 e in the median, and by about 0.3 e at most, in perchlorates, where our DFT code's match a calculation with all the electrons."}, "notes": ["A Bader charge is not an oxidation state: in a salt it's usually smaller, and in an alloy it also counts how the atoms share the space.", "Our own script averages the atoms' charges, and gives any maximum of the density on a bond between two like atoms of a non-metal or metalloid to those atoms.", "Electrons between the atoms, as in an electride, count as an atom's unless the density has a maximum there.", "The values leave out spin–orbit coupling."], "caution": "The crystal's structure or ground state is in some doubt; see the notes after the results.", "structure": {"cell": {"a": 4.334, "c": 14.985}, "sites": [["Sc", "4c", 0, 0.5, 0], ["Sc", "4e", 0, 0, 0.157], ["Sb", "4e", 0, 0, 0.3546], ["N", "2a", 0, 0, 0]], "relaxed_in": "r²SCAN", "starting_structure": "a calculated one from the Alexandria database"}, "values": {"mean_charges_e": {"Sc": 1.49, "Sb": -1.98, "N": -2.0}, "mean_basin_volumes_Å3": {"Sc": 11.9, "Sb": 39.5, "N": 14.1}}, "ground_state": {"method": "r²SCAN", "program": "our DFT code", "energy_above_hull_meV_per_atom": 55, "magnetic_order": "ferromagnetic", "kind_of_order_is_decided_in_this_method": false}, "notes_on_the_results": {"notes": ["The remaining notes are on the crystal's structure and ground state.", "The magnetic order is undecided, since the lowest states are too close to rank with confidence. DFT often gives a metal weak moments that the real one lacks, so this one's may not be real."]}, "run_times": {"this_property": ["Our DFT code, r²SCAN single point with Bader charges (7 atoms, 800 k-points, spin-polarised): 54 s on 4 vCPUs (AMD EPYC)."]}}